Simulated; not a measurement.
{"formula": "Ba5Pt2Au", "space_group": "Cmcm", "property": "electric field gradients and quadrupole couplings", "method": {"name": "r²SCAN", "program": "dft", "known_error": "These runs use's own PAW data, which differ from the ground state's."}, "notes": ["The gradients are for atoms at rest. Vzz is the tensor's principal value of largest size. A coupling is the size of eQVzz/h, for the isotope's tabulated quadrupole moment Q (Stone, IAEA, INDC(NDS)-0833, 2021). A site's number counts its element's sites in the structure's order.", "Spin–orbit coupling is left out, which can move the gradients at and beside Pt and Au. In our tests it moved some heavy elements' by next to nothing, and Bi's in Bi₂Se₃ by over half.", "We haven't compared a gradient at Pt with measurement, so the known error doesn't cover it."], "caution": "Some of these results are doubtful; see the notes after them.", "structure": {"cell": {"a": 6.332, "b": 14.846, "c": 15.45}, "sites": [["Ba", "4c", 0, 0.2332, 0.25], ["Ba", "8f", 0, 0.0495, 0.6165], ["Ba", "8f", 0, 0.3288, 0.5586], ["Pt", "8f", 0, 0.1484, 0.0572], ["Au", "4c", 0, 0.7791, 0.25]], "relaxed_in": "r²SCAN", "starting_structure": "a calculated one from the Alexandria database"}, "values": {"sites": {"Ba1": {"Vzz_1e21_V_per_m2": 5.75, "asymmetry": 0.05, "isotope": "137Ba", "quadrupole_coupling_size_MHz": 32.8, "highest_NQR_line_MHz": 16.4}, "Ba2": {"Vzz_1e21_V_per_m2": -7.97, "asymmetry": 0.09, "isotope": "137Ba", "quadrupole_coupling_size_MHz": 45.5, "highest_NQR_line_MHz": 22.8}, "Ba3": {"Vzz_1e21_V_per_m2": -6.49, "asymmetry": 0.49, "isotope": "137Ba", "quadrupole_coupling_size_MHz": 37.0, "highest_NQR_line_MHz": 19.2}, "Pt": {"Vzz_1e21_V_per_m2": 4.58, "asymmetry": 0.01}, "Au": {"Vzz_1e21_V_per_m2": -0.94, "asymmetry": 0.97, "Vzz_axis": "along c", "isotope": "197Au", "quadrupole_coupling_size_MHz": 12.4, "highest_NQR_line_MHz": 7.09}}}, "ground_state": {"method": "r²SCAN", "program": "dft", "energy_above_hull_meV_per_atom": 63, "magnetic_order": "none"}, "notes_on_the_results": {"notes": ["At Au, a coarser mesh of k-points changes the gradient by 17%.", "By Löwdin's projections in the DFT code, Au's d orbitals hold 9.72 electrons, and dxy + dx²−y² − (dxz + dyz)/2 − dz² is 0.00, with z along the axis of Vzz. These counts move charge from anions to cations, so they compare only between sites with like neighbours, and to about 0.03 electron. A positive imbalance makes Vzz more positive, but uneven p orbitals, which aren't counted, often outweigh it.", "The gradient at Pt is what is left of large parts that cancel.", "The gradient at Au is less sure than the known error says. Those of linear gold(I) were 11 to 38% too small, and those of square-planar gold(III) up to 1.9 mm/s off, most of all where the measured one is near zero.", "At Ba1, Ba2, Ba3 and Pt, a coarser mesh of k-points may change the gradient by up to a quarter, or by 0.04 × 10²¹ V/m² where it is small.", "Where the asymmetry is near 1, Vzz's sign and axis say little."]}, "run_times": {"this_property": ["r²SCAN single point with electric field gradients (16 atoms, 320 k-points): 4.5 min on 4 vCPUs (Intel Xeon).", "r²SCAN single point with electric field gradients on a coarser k-mesh as a check (16 atoms, 144 k-points): 2.8 min on 4 vCPUs (Intel Xeon).", "r²SCAN single point (16 atoms, 144 k-points): 25 s on 16 vCPUs (AMD EPYC).", "Together these used 36 vCPU-minutes."]}}